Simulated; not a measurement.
{"defect": "a vacancy of N", "passivant": "F", "place": "1.6 Å into the Al₀.₂₅Ga₀.₇₅N from interface 2, the N face, (000-1), of GaN against Al₀.₂₅Ga₀.₇₅N", "stack": "Al₀.₂₅Ga₀.₇₅N on GaN(0001)", "series": ["the passivants of one N vacancy (at N294, a vacancy of N) in a stack of Al₀.₂₅Ga₀.₇₅N on GaN(0001), by the passivant"], "model": "The clean cell has 320 atoms and is 12.7 × 11.0 Å in the plane. It repeats 13 Å of GaN and 13 Å of Al₀.₂₅Ga₀.₇₅N, with no vacuum. The cell is a coherent (0001) superlattice of 13 Å of GaN and 13 Å of Al₀.₂₅Ga₀.₇₅N, with GaN's r²SCAN lattice constant in the plane (a = 3.184 Å). The Al₀.₂₅Ga₀.₇₅N is stretched by 0.7%. An alloy is ordered, so that each site's four neighbours have their sublattice's mean composition, and its band edges differ somewhat from a random one's. The stack has no carriers to screen its interfaces' polarisation charges, so each layer has a field, and there is no electron gas. It was built from the ideal lattices, and r²SCAN relaxed its atoms and its period.", "method": "Plane-wave PAW DFT in our DFT code, with waves that fade out about a cutoff of 510 eV and end at 561, the one k-point (¼, ¼, ¼) and 0.01 eV of Gaussian smearing. The meta-GGA r²SCAN and the screened hybrid HSE06 each relaxed all the atoms, at a fixed lattice. The learned potential PET-MAD, which knows no charge, relaxed 86 starts of the bare defect and 44 with the passivant, and proposed their forms. Rough neutral single points, and then the relaxed states' orbitals, suggested which charges could be stable with the Fermi level between about -0.2 and 3.5 eV on HSE06's scale below. No charge past ±4 was tried, nor past ±2 in a cell that differs from the clean one only by an O atom or an added H. r²SCAN relaxed the likeliest forms, and any that were built by rule, with the charge +3, +2, +1, 0, −1, −2, −3 or −4 when bare and +4, +3, +2, +1 or 0 with the passivant. In each charge that the bare defect or the passivated one held, it also relaxed any new form among the lowest two that another learned potential found from those forms and 32 or more distortions. For the bare and the passivated defect that search had two rounds, whose starts and forms are counted together, repeats included. The second had more and other distortions, and handed up to twice as many forms to r²SCAN. HSE06 relaxed the lowest of them, and further starts. Each charge's lowest state was then solved again with a free spin and a search for lower electronic states. A charge counts only if it stays at the defect, and its periodic images are removed by this study's own solution of Komsa and Pasquarello's model for layered dielectrics. The single points are only of the charges that HSE06 holds. So small a cell can't show a shallow level. A layer's band edges are calculated apart, in the same functional on a k-mesh, and lined up by the potential at its inner atoms. They are the bulk material's, and lack a thin layer's confinement, though a monolayer's are those of the lone sheet. A crystal's have r²SCAN's shift from spin–orbit coupling, which nothing else has, and a glass's lie in the tails of its bands. No energy has vibrations or temperature.", "known_errors": "Against 10 measured activation energies of H₂'s reaction with dangling bonds and of the H's loss, with zero-point terms, HSE06 was 0.35 eV off on average (16% of their size). That missed our marks, but beat predicting no change between like cases. The others' mean misses were: HISS 0.36 eV (17%), r²SCAN 0.39 eV (18%). At the Si and Ge of a channel, its barriers counted from H₂ in the gas were on average 0.33 eV too low (21%), and its energies to free an H atom 0.48 eV too high (18%). Some of the measured barriers count from H₂ dissolved in the oxide, which could move that first error by 0.1 eV (6%) either way. Those are all in Si, SiGe, SiC or SiO₂, and no other material's, passivant's or step's energy was checked. r²SCAN's anharmonic X–H stretches were on average 2.6% from 12 measured ones, some of them on free surfaces. That failed our check, as it did no better between like cases than predicting no change. Against 10 measured levels of dangling bonds at Si and SiC under SiO₂, HSE06 was 0.58 eV off on average (28% of the gap). That failed our check, as it did no better between like cases than predicting no change. On Si its +1/0 levels were on average 0.31 eV too low (28%), and its 0/−1 levels 0.13 eV too high (12%). On SiC those of a C adatom over a second-layer C, which may not be the measured centre, were 2.01 eV too high (62%). Against 46 measured levels of main-group defects in bulk crystals, placed in the middle of such stacks' channels, HSE06 gave a value for 43, and was 0.13 eV off on average (7% of the gap). That missed our marks, but beat predicting no change between like cases. Against 24 measured levels of transition metals placed likewise, HSE06 was 0.18 eV off on average (13% of the gap). That passed our check. Against 7 measured valence offsets of heterojunctions, HSE06 was 0.12 eV off on average (23% of their size). That missed our marks, but beat predicting no change between like cases. HSE06's isotropic hyperfine couplings were a median of 22% from 9 measured ones. That missed our marks, but beat predicting no change between like cases. A 4×4 k-mesh moved r²SCAN's formation energies of seven defects by up to 0.03 eV (about 1%) in a stack on Si that is 12 Å wide, and a Si vacancy's by 0.18 eV (about 5%) in one of 11 Å. The search for forms had one round unless the method says two, and it can miss a lower one, above all in a glass. After one round, a harder search put some charge over 0.1 eV lower in r²SCAN in 18 of 70 random defects, by 0.55 eV on average (19% of those formation energies) and up to 1.3. After two, a third round did so in 8 of 50 others, by 0.47 eV on average (23% of those formation energies) and up to 1.0. A state with fewer than two unpaired electrons had our DFT code's light search for lower electronic states, and its standard one lowered none of 180 such states. In 139 defects, VASP's r²SCAN levels on the same structures differed by 0.02 eV on average (0.8% of the first layer's HSE06 gap). In 73 cases drawn at random, a wider search from another seed found a passivated form over 0.1 eV lower in r²SCAN for 21, by up to 3.44 eV (74% of its binding energy). In 69 cases, VASP's r²SCAN binding energy on the same structures differed by 0.03 eV on average (0.5%).", "notes": ["The lone interstitial: In HSE06's charge −1 it brings the new bonds Al210–F321, Ga214–F321 and Ga218–F321. Charge +3 and +2 is lower in part of the gap, with holes in a new bond between two of the stack's anions beside the F.", "Bare: At a level outside the gap of GaN, one of the two charges would in time give its carrier to those bands. It stays at the defect here, since this thin cell's gap is wider or its own atoms hold it."], "conventions": "Edges, levels and orbitals count from each functional's own valence edge of GaN, where that layer comes nearest to the bare defect, though a lone interstitial inside that layer counts from the edge at its own place. A built-in field makes that edge vary with depth, which moves any energy that changes the charge. A binding energy is what it takes to remove the passivant, and a reaction energy is negative where passivation gives energy off. An energy at an edge or at mid-gap has the Fermi level there in GaN, and each defect in its lowest held charge. Atoms keep their numbers in the clean stack, added ones follow those, and z runs across the layers. Each near atom is at its periodic image nearest the defect, so a bond may cross the cell's edge. An IAO charge is an atom's charge in our DFT code's intrinsic atomic orbitals.", "band_edges_eV": {"HSE06": {"GaN": {"valence": 0.0, "conduction": 3.21}, "Al₀.₂₅Ga₀.₇₅N": {"valence": -0.23, "conduction": 3.49}}, "HISS": {"GaN": {"valence": 0.0, "conduction": 4.06}, "Al₀.₂₅Ga₀.₇₅N": {"valence": -0.25, "conduction": 4.34}}, "TASK": {"GaN": {"valence": 0.0, "conduction": 3.11}, "Al₀.₂₅Ga₀.₇₅N": {"valence": -0.23, "conduction": 3.44}}, "r²SCAN": {"GaN": {"valence": 0.0, "conduction": 2.36}, "Al₀.₂₅Ga₀.₇₅N": {"valence": -0.22, "conduction": 2.67}}, "G₀W₀ from HSE06, in the bulk crystal, on HSE06's scale, with no like correction to the defect's levels": {"known_error": "G₀W₀'s edges aren't shown to be better than the hybrids'. It has no vertex terms or vibrations, its gap of Si is 1.41 eV, or 26% over the 1.12 measured at room temperature, and a start from r²SCAN made seven crystals' gaps 6 to 15% narrower.", "GaN": {"valence": -0.8, "conduction": 3.11}, "Al₀.₂₅Ga₀.₇₅N": {"valence": -1.05, "conduction": 3.42}}}, "binding_energy_eV": {"against a free F atom": {"with both in charge +2": {"HSE06": 6.6, "HISS": 6.88, "r²SCAN": 6.84}, "with both in charge +1": {"HSE06": 4.23, "HISS": 4.46, "r²SCAN": 4.55}, "with both in charge 0": {"HSE06": 5.02, "HISS": 5.31, "r²SCAN": 5.25}, "at the valence edge": {"HSE06": 6.1, "HISS": 5.98, "r²SCAN": 6.71}, "at mid-gap": {"HSE06": 5.38, "HISS": 5.68, "r²SCAN": 5.53}, "at the conduction edge": {"HSE06": 5.02, "HISS": 5.03, "r²SCAN": 5.15}}, "against interstitial F, as found at one place 4.5 Å into the Al₀.₂₅Ga₀.₇₅N": {"at the valence edge, with that as the fluoride ion": {"HSE06": 7.11, "r²SCAN": 6.82}, "at mid-gap, with that as the fluoride ion": {"HSE06": 4.79, "r²SCAN": 4.45}, "at the conduction edge, with that as the fluoride ion": {"HSE06": 2.82, "r²SCAN": 2.89}, "at the valence edge, with that in its lowest charge, which in HSE06 is +3": {"HSE06": 4.09, "r²SCAN": 6.0}}}, "reaction_energy_at_mid-gap_eV": {"exchanging atoms with F₂ molecules": {"HSE06": -4.61, "HISS": -5.03, "r²SCAN": -4.68}, "from HF, giving off 1/2 H₂": {"HSE06": -1.7, "HISS": -1.99, "r²SCAN": -1.86}}, "effect on the gap of GaN": {"bare, it has a deep level in the gap; with the passivant, it has a deep level in the gap": ["HSE06", "HISS", "TASK"], "bare, it has the charge +1 across the gap, as a fixed charge or an ionised donor; with the passivant, it has a deep level in the gap": ["r²SCAN"]}, "lowest_held_charges_as_the_Fermi_level_rises_through_that_gap": {"bare": {"HSE06": ["+3", "+1", "0"], "HISS": ["+3", "+1", "0", "−1"], "TASK": ["+1", "0", "−1"], "r²SCAN": ["+1"]}, "passivated": {"HSE06": ["+2", "0"], "HISS": ["+2", "0"], "TASK": ["+2", "0"], "r²SCAN": ["+2", "0"]}}, "charge_transition_levels_eV": {"bare": {"+3/+2, which are never the lowest together in HSE06": {"HSE06": 0.5, "HISS": 0.89, "TASK": 0.01, "r²SCAN": -0.1}, "+3/+1": {"HSE06": 0.44, "HISS": 0.86, "TASK": -0.09, "r²SCAN": -0.11}, "+2/+1, which are never the lowest together in HSE06": {"HSE06": 0.39, "HISS": 0.83, "TASK": -0.18, "r²SCAN": -0.13}, "+1/0": {"HSE06": 3.12, "HISS": 3.61, "TASK": 2.72, "r²SCAN": 2.47}, "0/−1": {"HSE06": 3.28, "HISS": 3.78, "TASK": 2.88, "r²SCAN": 2.72}}, "passivated": {"+2/+1, which are never the lowest together in HSE06": {"HSE06": 2.77, "HISS": 3.25, "TASK": 2.63, "r²SCAN": 2.16}, "+2/0": {"HSE06": 2.55, "HISS": 3.01, "TASK": 2.32, "r²SCAN": 1.96}, "+1/0, which are never the lowest together in HSE06": {"HSE06": 2.33, "HISS": 2.77, "TASK": 2.01, "r²SCAN": 1.77}}}, "agreement_of_the_functionals": {"spread_of_the_binding_energy_at_mid-gap": "0.30 eV, or 6% of HSE06's binding energy", "all_give_the_reaction_with_the_elements_one_sign": true}, "bare_at_mid-gap_in_HSE06": [{"charge": "+1", "net_spin_moment_mu_B": 0, "atoms": [{"atom": "Al306", "bonds_angstrom": {"N302": 1.856, "N2": 1.856, "N298": 1.857}, "bond_angles_degrees": [112.7, 112.7, 114.7], "iao_charge": 0.99, "iao_charge_in_the_clean_stack": 1.08}, {"atom": "Ga314", "bonds_angstrom": {"N301": 1.936, "N290": 1.937, "N10": 1.939}, "bond_angles_degrees": [109.0, 109.8, 110.5], "iao_charge": 0.68, "iao_charge_in_the_clean_stack": 0.85}, {"atom": "Ga320", "bonds_angstrom": {"N299": 1.937, "N292": 1.937, "N16": 1.938}, "bond_angles_degrees": [109.0, 109.9, 110.4], "iao_charge": 0.68, "iao_charge_in_the_clean_stack": 0.85}, {"atom": "Ga278", "bonds_angstrom": {"N266": 1.935, "N272": 1.935, "N258": 1.936}, "bond_angles_degrees": [109.9, 110.0, 113.6], "iao_charge": 0.68, "iao_charge_in_the_clean_stack": 0.85}], "distances_across_the_defect_angstrom": {"Ga314–Ga278": 3.16, "Ga320–Ga278": 3.16, "Ga314–Ga320": 3.2, "Al306–Ga278": 3.3, "Al306–Ga314": 3.33, "Al306–Ga320": 3.33}, "largest_move_of_a_host_atom_angstrom": {"within 5 Å": 0.15, "beyond": 0.01}, "localised_orbitals": [{"eV": -0.27, "spin": "both", "filling": 1.0, "share_on_the_near_atoms": 0.75, "largest_shares": {"Ga320": 0.12, "Ga314": 0.12, "Ga278": 0.11, "Al306": 0.08}}, {"eV": 3.61, "spin": "both", "filling": 0.0, "share_on_the_near_atoms": 0.41, "largest_shares": {"Ga278": 0.09, "Ga320": 0.07, "Ga314": 0.06, "Al306": 0.04}}, {"eV": 3.67, "spin": "both", "filling": 0.0, "share_on_the_near_atoms": 0.65, "largest_shares": {"Ga320": 0.15, "Ga278": 0.13, "Ga314": 0.09, "Al306": 0.04}}, {"eV": 3.73, "spin": "both", "filling": 0.0, "share_on_the_near_atoms": 0.55, "largest_shares": {"Ga314": 0.17, "Ga320": 0.08, "Al306": 0.05, "Ga278": 0.04}}], "included_correction_for_periodic_images_eV": 0.1}], "passivated_in_HSE06": [{"charge": "+2", "net_spin_moment_mu_B": 0, "atoms": [{"atom": "F321", "bonds_angstrom": {"Al306": 1.875}, "iao_charge": -0.46}], "new_bonds_angstrom": {"Al306–F321": 1.88}, "largest_move_of_a_host_atom_angstrom": {"within 5 Å": 0.41, "beyond": 0.08}, "included_correction_for_periodic_images_eV": 0.38, "near_atoms_angstrom": {"F321": [-0.45, -0.35, 0.51], "Al306": [1.09, 0.54, 1.1], "Ga278": [-0.63, -0.45, -1.93], "N258": [0.98, 0.47, -2.2], "N298": [0.96, 2.26, 0.43], "N302": [2.52, -0.44, 0.43], "Ga314": [-2.48, 0.62, 1.15], "Ga320": [-0.62, -2.6, 1.15], "Ga282": [0.96, 2.31, -1.53], "Ga286": [2.56, -0.46, -1.53], "N266": [-2.24, 0.5, -2.12], "N2": [0.96, 0.46, 2.95], "N272": [-0.6, -2.33, -2.12], "N290": [-2.22, 2.31, 0.37], "N292": [0.97, -3.22, 0.37], "Ga310": [-0.63, 3.23, 1.06], "Al274": [-2.23, 2.31, -1.53]}}, {"charge": "+1", "net_spin_moment_mu_B": 1, "atoms": [{"atom": "F321", "bonds_angstrom": {"Al306": 1.788, "Ga278": 2.101}, "bond_angles_degrees": [132.5], "iao_charge": -0.46}, {"atom": "Ga320", "bonds_angstrom": {"N299": 1.93, "N16": 1.931, "N292": 1.955}, "bond_angles_degrees": [110.1, 111.3, 114.3], "iao_charge": 0.69, "iao_charge_in_the_clean_stack": 0.85}], "new_bonds_angstrom": {"Ga278–F321": 2.1, "Al306–F321": 1.79}, "largest_move_of_a_host_atom_angstrom": {"within 5 Å": 0.31, "beyond": 0.06}, "hirshfeld_spins": {"Ga320": 0.27, "Ga314": 0.16, "F321": 0.09, "N299": 0.07}, "hyperfine_couplings_MHz": [{"atom": "F321", "isotope": "F-19", "isotropic": 1520.3, "principal_values": [1413.8, 1424.8, 1722.3]}, {"atom": "Ga320", "isotope": "Ga-69", "isotropic": 1215.9, "principal_values": [1144.1, 1147.3, 1356.3]}, {"atom": "Ga314", "isotope": "Ga-69", "isotropic": 504.1, "principal_values": [463.3, 466.3, 582.7]}, {"atom": "N299", "isotope": "N-14", "isotropic": 23.5, "principal_values": [20.1, 20.1, 30.4]}], "localised_orbitals": [{"eV": 1.76, "spin": "up", "filling": 1.0, "share_on_the_near_atoms": 0.62, "largest_shares": {"Ga320": 0.25, "Ga314": 0.14, "F321": 0.13, "N299": 0.07}}, {"eV": 3.22, "spin": "down", "filling": 0.0, "share_on_the_near_atoms": 0.53, "largest_shares": {"Ga320": 0.17, "Ga314": 0.12, "F321": 0.11, "N299": 0.05}}], "included_correction_for_periodic_images_eV": 0.1}, {"charge": "0", "net_spin_moment_mu_B": 0, "atoms": [{"atom": "F321", "bonds_angstrom": {"Al306": 1.742, "Ga278": 1.975}, "bond_angles_degrees": [149.9], "iao_charge": -0.48}], "new_bonds_angstrom": {"Ga278–F321": 1.97, "Al306–F321": 1.74, "Ga314–Ga320": 2.74}, "largest_move_of_a_host_atom_angstrom": {"within 5 Å": 0.33, "beyond": 0.09}, "localised_orbitals": [{"eV": 1.4, "spin": "both", "filling": 1.0, "share_on_the_near_atoms": 0.6, "largest_shares": {"Ga320": 0.23, "Ga314": 0.21, "F321": 0.09, "N299": 0.07}}], "included_correction_for_periodic_images_eV": 0.0}], "charges_tried_and_not_held_with_the_passivant": {"r²SCAN": {"+4": "a hole lay in the stack's own filled states, wholly or in part", "+3": "a hole lay in the stack's own filled states, wholly or in part"}}, "run_times": ["r²SCAN relaxation in our DFT code, 15 runs (319 to 320 atoms): 90 to 496 s each on 16 vCPUs (AMD EPYC, Intel Xeon).", "search of the defect's forms with the learned potential PET-MAD, 6 runs (319 to 321 atoms): 172 to 562 s each on 16 vCPUs (AMD EPYC, Intel Xeon).", "r²SCAN single point with a search for lower states in our DFT code, 6 runs (319 to 320 atoms): 120 to 318 s each on 32 vCPUs (AMD EPYC).", "r²SCAN rough single points on the proposed forms in our DFT code, 12 runs (319 to 321 atoms): 172 to 838 s each on 16 vCPUs (AMD EPYC, Intel Xeon, Intel Xeon 6975P-C, Intel Xeon Platinum 8259CL).", "r²SCAN relaxation in our DFT code, 13 runs (319 atoms): 146 to 657 s each on 32 vCPUs (AMD EPYC, Intel Xeon).", "relaxations with a learned potential, and not DFT, 24 runs (319 to 321 atoms): 6 to 18 s each on one shared H100.", "HSE06 relaxation in our DFT code, 6 runs (319 to 320 atoms): 226 to 550 s each on 32 vCPUs (AMD EPYC, Intel Xeon).", "HSE06 single point with a search for lower states in our DFT code, 6 runs (319 to 320 atoms): 46 to 61 s each on one H200.", "HSE06 relaxation in our DFT code (319 atoms): 35 s on one H200.", "HISS single point with a search for lower states in our DFT code, 6 runs (319 to 320 atoms): 60 to 84 s each on one H200.", "TASK single point with a search for lower states in our DFT code, 6 runs (319 to 320 atoms): 158 to 356 s each on 32 vCPUs (AMD EPYC, Intel Xeon).", "r²SCAN relaxation in our DFT code, 57 runs (320 to 321 atoms): 10 to 32 s each on one H100.", "r²SCAN single point with a search for lower states in our DFT code, 10 runs (320 to 321 atoms): 15 to 35 s each on one H100.", "HSE06 relaxation in our DFT code, 12 runs (320 to 321 atoms): 18 to 40 s each on one H100.", "HSE06 single point with a search for lower states in our DFT code, 8 runs (320 to 321 atoms): 53 to 128 s each on one H100.", "HISS single point with a search for lower states in our DFT code, 3 runs (320 atoms): 66 to 103 s each on one H100.", "TASK single point with a search for lower states in our DFT code, 3 runs (320 atoms): 15 to 21 s each on one H100."]}